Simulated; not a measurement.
{"formula": "MgZrSe3", "space_group": "P2_1/m", "property": "lattice thermal conductivity", "of": {"temperature_K": 600}, "method": {"name": "the phonons' Boltzmann equation with three-phonon, four-phonon and isotope scattering, and wave-like tunnelling between branches, on forces from r²SCAN+rVV10", "program": "The DFT code, phono3py 4.13 and FourPhonon 1.3, with our own scripts for the force constants", "known_error": "In our test of r²SCAN near 300 K on 7 crystals with such strongly damped phonons, it was typically a factor of 1.4 from the measured value, and mostly too low."}, "notes": ["The crystal is taken as perfectly ordered, and any mixing of its elements on one kind of site, as in a solid solution, would usually lower the conductivity, and greatly if their masses differ widely.", "The conductivity is a mean over directions, for the perfect lattice as it is at 0 K, whether or not that survives to this temperature.", "The force constants were fitted to the forces in 142 randomly displaced supercells, with Born charges found by perturbation theory with r²SCAN.", "The strongest bonds set the cubic forces' share, which says little of a loosely held atom.", "The carriers' medians are weighted by the heat that each mode carries, and that of the free path needn't be the product of the other two. These medians follow whichever modes still carry the heat, so more scattering can raise them.", "The carriers' speed along a direction is only its part that way, and the figures that name no direction are of the mean.", "Branches are counted from the lowest at each wavevector.", "The phonons' mesh has 945 wavevectors, and a listed mode's share of the heat is that of all its equivalent wavevectors together. The modes nearest Γ also stand for the longer waves that the mesh misses, so their shares, and those of the lowest frequencies, depend on the mesh.", "Tunnelling between branches is in the conductivity, and is left out of the shares of the heat and of the medians.", "An element's sites are numbered in the order in which the structure lists them.", "Wavevectors q are in the reciprocal axes of the conventional cell."], "caution": "Some of these results are doubtful; see the notes after them.", "values": {"conductivity_W_per_m_K": 1.3, "conductivity_by_axis_W_per_m_K": {"a": 0.86, "b": 1.7, "c": 1.2}, "principal_conductivities_W_per_m_K": [0.76, 1.4, 1.7], "isotopically_pure_conductivity_W_per_m_K": 1.3, "conductivity_in_100_nm_grains_W_per_m_K": 1.1, "conductivity_by_axis_within_one_100_nm_grain_W_per_m_K": {"a": 0.69, "b": 1.5, "c": 0.96}, "frequency_below_which_heat_is_carried_in_100_nm_grains_cm-1": {"50%": 49, "90%": 128}, "percent_of_heat_by_the_lowest_three_branches_in_100_nm_grains": 65, "lattice_thermal_diffusivity_mm2_per_s": 0.76, "isochoric_heat_capacity_MJ_per_m3_K": 1.7, "heat_carriers": {"median_free_path_nm": 11, "median_speed_km_per_s": 2.1, "median_lifetime_ps": 4.7, "percent_of_heat_capacity_that_carries_half_the_heat": 1.0}, "heat_carriers_along_the_best_direction": {"median_speed_km_per_s": 1.6, "median_lifetime_ps": 2.7, "percent_of_heat_capacity_that_carries_half_the_heat": 1.7}, "heat_carriers_along_the_worst_direction": {"median_speed_km_per_s": 1.6, "median_lifetime_ps": 9.7, "percent_of_heat_capacity_that_carries_half_the_heat": 0.18}, "frequency_below_which_heat_is_carried_cm-1": {"50%": 41, "90%": 115}, "percent_of_heat_by_frequency_cm-1": {"0 to 20": 14, "20 to 40": 35, "40 to 60": 19, "60 to 80": 11, "80 to 100": 7, "100 to 120": 4, "120 to 140": 2, "140 to 160": 1, "160 to 180": 2, "over 180": 4}, "percent_of_heat_by_branch": {"1": 24, "2": 25, "3": 22, "4": 3, "5": 6, "6": 2, "7 to 30": 17}, "modes_that_carry_the_most_heat": [{"branch": 3, "at": "q = (1/9, 0, 0)", "equivalent_wavevectors": 2, "frequency_cm-1": 22, "speed_km_per_s": 4.1, "lifetime_ps": 28, "percent_of_heat": 3.0}, {"branch": 2, "at": "q = (0, 1/15, 1/7)", "equivalent_wavevectors": 4, "frequency_cm-1": 22, "speed_km_per_s": 2.8, "lifetime_ps": 27, "percent_of_heat": 2.4}, {"branch": 2, "at": "q = (1/9, 0, −1/7)", "equivalent_wavevectors": 2, "frequency_cm-1": 14, "speed_km_per_s": 2.1, "lifetime_ps": 83, "percent_of_heat": 2.3}, {"branch": 3, "at": "q = (0, 0, 1/7)", "equivalent_wavevectors": 2, "frequency_cm-1": 24, "speed_km_per_s": 4.7, "lifetime_ps": 17, "percent_of_heat": 2.2}, {"branch": 1, "at": "q = (0, 0, 1/7)", "equivalent_wavevectors": 2, "frequency_cm-1": 12, "speed_km_per_s": 2.5, "lifetime_ps": 52, "percent_of_heat": 1.9}, {"branch": 3, "at": "q = (0, 1/15, 0)", "equivalent_wavevectors": 2, "frequency_cm-1": 27, "speed_km_per_s": 4.5, "lifetime_ps": 13, "percent_of_heat": 1.8}, {"branch": 2, "at": "q = (1/9, 1/15, 0)", "equivalent_wavevectors": 4, "frequency_cm-1": 21, "speed_km_per_s": 2.7, "lifetime_ps": 18, "percent_of_heat": 1.4}, {"branch": 3, "at": "q = (1/9, 1/15, −1/7)", "equivalent_wavevectors": 4, "frequency_cm-1": 34, "speed_km_per_s": 3.7, "lifetime_ps": 9.0, "percent_of_heat": 1.3}], "heat_capacity_weighted_anharmonic_linewidth_percent_of_frequency": 6.1, "cubic_forces_at_classical_thermal_displacements_percent_of_harmonic": 27, "four_phonon_percent_of_heat_carrying_phonons_scattering": 15, "tunnelling_percent_of_conductivity": 19}, "structure": {"cell": {"a": 6.796, "b": 3.845, "c": 9.387, "beta": 101.65}, "sites": [["Mg", "2e", 0.2168, 0.25, 0.47], ["Zr", "2e", 0.3483, 0.25, 0.8364], ["Se", "2e", -0.0132, 0.25, 0.678], ["Se", "2e", 0.5392, 0.25, 0.3425], ["Se", "2e", 0.7358, 0.25, -0.01]], "relaxed_in": "r²SCAN+rVV10", "starting_structure": "a calculated one from the Alexandria database"}, "ground_state": {"method": "r²SCAN+rVV10", "program": "dft", "energy_above_hull_meV_per_atom": 50, "magnetic_order": "none"}, "notes_on_the_results": {"notes": ["The direction of the lowest principal value lies 23° from a.", "The conductivity would be 15% higher without four-phonon scattering, and 1% lower in the relaxation-time approximation.", "Our own correction for the longest sound waves, which phono3py's mesh samples poorly, gives 10% of the conductivity.", "The grains' walls are taken to scatter every phonon. The conductivity in grains includes 0.25 W/(m K) of tunnelling, which was calculated again with the walls' scattering added to the modes' widths. The values by axis within one grain include tunnelling.", "Tunnelling isn't calculated again for the mean values without four-phonon scattering and with one isotope of each element, but is held at 0.25 W/(m K).", "By the fitted force constants, the lowest optical mode at Γ is 59 cm⁻¹, moving the atoms mostly along b, with 54% of its kinetic energy on Se (46% on Se1), 31% on Zr and 15% on Mg; and the lowest mode of the waves that double the cell, at q = (1/2, 0, 0), is 32 cm⁻¹, moving the atoms mostly along b, with 52% of its kinetic energy on Se (30% on Se3 and 20% on Se2) and 48% on Zr. Under 40 cm⁻¹ the fit can be off by tens of cm⁻¹, and can hide a weak instability. A mode can be low because its atoms are heavy, so these shares needn't show which atom is held most loosely.", "At 600 K its phonons are strongly damped. Heat then also shifts their frequencies, which is left out, and can change the value by a third or more.", "A separate calculation of its harmonic spectrum, by frozen waves, found no imaginary mode at its own wavevectors.", "The remaining notes are on the crystal's structure and ground state.", "The crystal's relaxation moved far from the starting structure.", "At its size, the gap in r²SCAN+rVV10 is typically 20 to 40% too narrow, by our tests, and can be under half the real one."]}, "run_times": {"this_property": ["Drawing of randomly displaced supercells: 1 s on 4 vCPUs (Intel Xeon).", "r²SCAN+rVV10 single point, 146 runs: from 5 s (30 atoms, 12 k-points) to 55 s (50 atoms, 24 k-points) on 16 vCPUs, summing to 35 min.", "r²SCAN DFPT permittivity and Born charges with their ground state (10 atoms, 96 k-points, further k-points of its own for the field's response): 1.9 min on 16 vCPUs (Intel Xeon).", "phono3py and FourPhonon, phonon Boltzmann transport with three-phonon scattering and randomly sampled four-phonon processes, after a fit of force constants to given forces (10 atoms, 945 three-phonon q-points): 5.0 min on 16 vCPUs (AMD EPYC).", "Together these used 11 vCPU-hours."]}}